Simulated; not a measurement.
{"material": "amorphous Hf₇₆Mg₁₉La₅ oxide", "nominal_atomic_percent": {"Hf": 27.29, "La": 1.8, "Mg": 6.82, "O": 64.09}, "how_its_cells_were_made": "The learned potential PET-MAD-S 1.6 cooled 6 melts of about 102 atoms (starting temperature 4200 to 4400 K) at 93 to 97 K/ps, with its pressure corrected to DFT's, to 45% of their starting temperature, and then to 300 K in a few ps. VASP, in r²SCAN+rVV10 without spin, then relaxed each glass's atoms and volume at 0 K. Springs kept the hot anions from pairing. So fast a quench leaves more disorder than a real glass has, and the composition may really crystallise or unmix.", "cell": "Number 6 of 6. One cell's values scatter about the glass's.", "atoms_in_the_cell": {"Hf": 28, "La": 2, "Mg": 7, "O": 66}, "structure": {"method": "A learned potential's quench, last relaxed in r²SCAN+rVV10 by our DFT code.", "cubic_cell_side_angstrom": 10.879, "positions_angstrom": {"Hf": [[9.22, 7.9, 7.22], [1.47, 8.97, 6.64], [4.3, 5.11, 2.82], [0.67, 7.01, 9.95], [10.3, 9.82, 4.03], [2.48, 9.86, 0.62], [2.63, 1.97, 2.27], [3.23, 0.39, 8.01], [1.56, 2.79, 5.24], [9.26, 5.34, 4.49], [6.27, 5.5, 8.33], [8.08, 10.72, 1.47], [7.27, 10.16, 8.36], [2.09, 7.94, 3.65], [5.7, 7.57, 1.02], [3.69, 3.5, 7.82], [10.56, 1.62, 0.73], [6.43, 3.73, 4.93], [1.06, 4.73, 2.46], [6.81, 0.44, 5.23], [9.1, 1.88, 3.71], [10.51, 10.28, 9.22], [6.72, 2.35, 8.66], [0.3, 3.41, 9.07], [4.33, 7.93, 9.0], [3.53, 6.44, 6.13], [3.08, 5.08, 10.63], [9.32, 7.38, 2.05]], "La": [[8.05, 4.2, 1.01], [6.25, 7.79, 4.87]], "Mg": [[0.74, 5.42, 6.52], [5.19, 10.72, 10.69], [9.08, 4.74, 7.44], [8.12, 7.28, 10.08], [5.58, 1.77, 2.81], [3.52, 10.39, 4.5], [9.48, 1.79, 6.75]], "O": [[5.38, 6.96, 2.85], [8.17, 6.25, 8.37], [3.29, 10.1, 6.46], [4.23, 5.22, 8.85], [4.66, 5.75, 0.83], [2.7, 6.99, 10.02], [0.94, 9.05, 10.59], [7.7, 5.02, 5.87], [6.62, 9.51, 0.84], [7.25, 0.84, 3.09], [3.26, 10.83, 9.96], [5.73, 3.79, 7.18], [2.48, 6.19, 2.79], [0.13, 8.08, 3.0], [5.54, 9.98, 4.55], [5.29, 6.92, 7.16], [2.64, 3.73, 3.7], [2.29, 3.58, 9.36], [0.28, 1.41, 9.62], [8.26, 3.83, 3.53], [8.56, 2.98, 8.17], [7.52, 8.94, 6.68], [1.43, 9.68, 4.68], [10.15, 0.44, 2.64], [1.19, 5.48, 0.47], [8.8, 0.01, 4.88], [8.64, 2.01, 1.47], [8.35, 6.96, 3.86], [2.56, 2.03, 6.91], [6.66, 0.82, 7.21], [8.66, 8.87, 9.11], [0.21, 5.48, 8.65], [7.57, 6.7, 1.05], [10.7, 1.81, 4.99], [5.47, 1.94, 4.81], [9.2, 0.16, 7.92], [4.24, 8.73, 0.12], [9.86, 6.2, 6.28], [3.81, 7.87, 4.8], [0.01, 3.43, 7.05], [0.1, 8.23, 8.25], [9.99, 5.47, 2.41], [2.58, 4.61, 6.43], [8.71, 9.22, 2.62], [1.3, 10.51, 7.99], [2.87, 7.75, 7.6], [5.78, 3.73, 2.82], [1.54, 0.7, 1.14], [10.08, 3.51, 10.76], [6.89, 0.76, 9.92], [3.05, 3.83, 1.37], [9.87, 7.2, 0.11], [4.59, 1.91, 8.63], [9.57, 10.75, 0.11], [7.97, 2.3, 5.43], [2.93, 9.32, 2.52], [2.54, 1.27, 4.13], [6.66, 4.07, 9.81], [10.29, 8.93, 5.9], [6.05, 7.09, 9.77], [1.57, 7.04, 5.58], [0.57, 2.8, 2.22], [5.26, 9.69, 8.66], [4.29, 1.02, 1.6], [0.34, 4.57, 4.53], [4.9, 5.28, 4.87]]}}, "density": {"method": "The volume that VASP's r²SCAN+rVV10 gave after the learned potential's quench.", "known_error": "It was 4% from the measured density (root mean square) in 45 oxide glasses and dense films.", "g_per_cm3": 8.39}, "thermal_conductivity": {"method": "Calculated by the harmonic theory of Allen and Feldman, in r²SCAN+rVV10 without spin, by our plane-wave PAW DFT code. That relaxed the cell's atoms again at its volume, to 0.003 eV/Å, and found its force constants by perturbation theory, at 500 eV and Γ. They were interpolated to 4×4×4 wavevectors, with the long-ranged forces of the Born charges. A mode's diffusivity sums its couplings to the others by the heat flux, and we gave that sum's delta function a Gaussian's standard deviation of 1.1 meV, which is four spacings of the lower half of the modes. The modes have Bose–Einstein statistics, and the structure is frozen at every temperature. Anharmonicity, the long free paths of sound waves, any electrons' heat and a film's interfaces are left out.", "known_error": "It usually reads low, and it failed its check on films. For about 55 bulk oxide glasses at room temperature, it gave a median 0.8 of the measured value, and 0.65 to 1.1 for eight in ten. About a quarter of those were measured as diffusivities, which we multiplied by our own heat capacities. For 19 oxide and nitride films the median was 0.8 too, but that range was 0.5 to 1.6, and it predicted the changes between one laboratory's films no better than assuming none. In–Zn and In–Ga–Zn oxides read 0.45 to 0.75, and no oxide of Hf or Zr could be checked. Other temperatures are nearly unchecked, and the cold values can be much lower still, as Si₃N₄'s was at 100 K.", "at_300_k_w_per_m_k": 0.825, "along_x_y_and_z_at_300_k_w_per_m_k": [0.804, 0.853, 0.818], "by_temperature_w_per_m_k": {"100 K": 0.401, "150 K": 0.56, "200 K": 0.68, "250 K": 0.765, "300 K": 0.825, "400 K": 0.9, "500 K": 0.94, "600 K": 0.965}}, "dielectric_response": {"method": "Perturbation theory in r²SCAN+rVV10 by our DFT code, on a shifted 2×2×2 mesh, with the ions' part from the harmonic modes at Γ. One soft mode can dominate that part in a cell.", "known_error": "These weren't themselves checked against measurements. In 356 oxide cells both constants were a median 2% above those of a method in VASP, whose static constant erred by about 25% against measured oxides. That one was 1.6 to 1.8 times too high for five of nine films with much La or Zr, and only 0.4 to 0.6 of the four highest measured constants, those of Nb₂O₅, SrTa₂O₆, LaLuO₃ and a bismuth borate.", "electronic_dielectric_constant": 4.13, "static_dielectric_constant": 18.1, "mean_born_charges_e": {"Hf": 4.87, "La": 4.38, "Mg": 2.17, "O": -2.43}}, "run_times": ["r²SCAN+rVV10 relaxation, perturbation theory with a field and Allen–Feldman sums in our DFT code (103 atoms): 706 s on 16 vCPUs (AMD EPYC)."]}